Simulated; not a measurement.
{"title": "BH₂* → BH* + H*, at two bonded surface atoms (C–BH₂ and bare C) on otherwise H-covered diamond(110)", "sort": "decomposition of an adsorbed fragment", "process": "epitaxy on diamond from the vapour, or its doping, pretreatment or contamination", "equation": "BH₂* → BH* + H*", "surface": "H-covered diamond(110): unreconstructed. Each dangling bond bears H, except at the reacting site. The site is two bonded surface atoms (C and C), of which the first bears BH₂ and the second nothing. What it costs to uncover a site isn't counted. In the equation, * marks a group on the surface.", "series": [{"series": "decomposition of an adsorbed fragment, as the reaction changes (crystal: diamond; face: (110); cover of the other sites: H; site: two bonded surface atoms; other atom's group: nothing)", "what_changes": "the reaction", "here": "BH₂* → BH* + H*, at two bonded surface atoms (C–BH₂ and bare C)"}, {"series": "decomposition of an adsorbed fragment, as the face changes (reaction: BH₂* → BH* + H*; crystal: diamond; cover of the other sites: H; other atom's group: nothing)", "what_changes": "the face", "here": "(110), at two bonded surface atoms (C–BH₂ and bare C)"}], "method": {"slab": "The slab has 4 atomic layers, and was built at the bulk's r²SCAN+rVV10 lattice constants. Its lowest layer is held, as is the underside's ending of H. The top's reconstruction and cover were chosen, and weren't tested against others. For this record DFT relaxed all but the 48 held atoms of the slab's 145 (BC₉₆H₄₈), in a periodic cell of 10.06 by 10.67 Å at 90° (1.07 nm²) that is 20 Å high. Any DFT that went into making the slab beforehand, as for its lattice constants, was done in our DFT code, another plane-wave PAW code.", "dft": "Plane-wave PAW DFT in VASP 6.6.1, with a cutoff of 500 eV, a 2×2 mesh of k-points shifted from Γ by 0.5 and 0.5 of a step, Gaussian smearing of 0.02 eV and a dipole correction. The PAW datasets are VASP's B_GW, C_GW_new and H_GW, whose projectors are applied in real space on slabs. Structures were converged on r²SCAN+rVV10's own forces, to 0.03 eV/Å unless a doubt says otherwise, by our optimiser, in which a learned potential only chooses the next point. Each energy is then a single point from a fresh start, with its total moment held at a whole number. Where a closed shell on a slab had orbitals that polarise easily, or a narrow gap, a start with opposed moments was tried too, and a triplet if that won, if the gap was narrow or, in r²SCAN+rVV10, if one atom had filled and empty levels close together. A molecule with a small gap was tried at other total moments. Other methods began from r²SCAN+rVV10's moments, and on a slab kept an open shell's total. The lowest state is given, and that search can miss a lower one. The values in HSE06-D3(BJ), rev-vdW-DF2 and RPBE are such single points on r²SCAN+rVV10's structures, and not those methods' own minima or saddles. RPBE has no dispersion term, so can put a state that dispersion binds, as it does a large adsorbed molecule, far too high. Short launches in RPBE start each run, seed its spins, and print the charges of r²SCAN+rVV10's orbitals, which they then hold still. Their energies and forces, of which VASP can warn, aren't used.", "search": "Paths were searched with the potential PET-MAD (PET-MAD-S 1.6, learned from r²SCAN without spin), with D3(BJ) added. From 1 choice of reacting atoms it relaxed 96 poses with the bonds half made, tried to climb from 3 of them to saddles, and drove the bonds from 10 other starts, and found 11 paths, repeats included. One of the lowest paths was then tried in DFT. Each saddle has a negative curvature in DFT, and was followed down on both sides. A lower path, or another reaction altogether, may exist.", "clusters": "A value “on a cluster” is the slab's in HSE06-D3(BJ), plus the named method's less HSE06-D3(BJ)'s on C6H14B, which is cut from each structure around the reacting atoms, with H on its 10 cut bonds. A gas is its own cluster. Those runs are PySCF's, all-electron and scalar-relativistic (X2C), with density fitting and no counterpoise correction. The functionals are in x2c-TZVPPall with added diffuse functions, and the VV10 and rVV10 terms are evaluated on densities that were converged without them. CCSD(T) is on restricted Hartree–Fock orbitals in x2c-TZVPPall, with a frozen core, and without the empty natural orbitals that MP2 and HSE06 hardly fill. MP2 adds those orbitals and the step to x2c-QZVPPall with diffuse functions, without extrapolating. Whatever the cluster leaves out, such as most of a molecule's binding by dispersion, stays the hybrid's. As a test of the cut, the change from r²SCAN+rVV10 to HSE06-D3(BJ) in the barrier differs by 0.04 eV between cluster and slab, or 3% of that value. In six other cases, ωB97M-V's values on a cluster lay a mean 0.07 eV (6%) from its values on the whole slab in our DFT code, mostly binding more, and 0.19 eV (25%) for one adsorption.", "zero_point_terms": "They are harmonic, from the vibrations of 8 atoms at and around the reacting bonds, with all the others held. Each is for r²SCAN+rVV10's own states, and needn't suit a method whose value is between others. DFT's are from central differences of 0.03 Å, which soften the turning of an X–H, so that a free H₂'s or HF's reads up to about 200i cm⁻¹. "}, "known_errors": ["This sort of step missed our check against measurements. Against a barrier that we estimated from the measured lifetime of SiH₃ on Si(001) and an assumed prefactor, with zero-point terms added and the lowest of our mechanisms, r²SCAN+rVV10 was 0.34 eV too low (36% of its size). On the same structures the error was 0.34 eV (37%) in HSE06-D3(BJ), 0.53 eV (56%) in rev-vdW-DF2, 0.40 eV (43%) in RPBE. These checks, and any counts of repeated searches, are from calculations in our DFT code, another code. On our DFT code's structures for 81 cases, VASP's barriers and energies differed from that code's by a mean 0.016 eV in r²SCAN+rVV10 (1.4% of their mean size), by 0.009 eV or less in HSE06-D3(BJ) and RPBE (under 1%), and by 0.031 eV in rev-vdW-DF2 (3%). In the 38 quickest of 64 cases that were repeated whole, r²SCAN+rVV10's values differed by a median 0.013 eV (1%). But three of those searches ended with another path or site, and had values up to fourfold, or 1.5 eV, apart.", "In 94 random steps of this kind, a second search with two to four times the tries found a path more than 0.1 eV lower, or one with no barrier, in 6, where barriers averaged 1.0 eV. Six slower ones hadn't ended, and neither search can find a mechanism that wasn't among its routes.", "In our DFT code, a finer k-mesh moved barriers and reaction energies by under 0.01 eV on average (under 1%), and by 0.17 eV at most.", "Energies are electronic ones, extrapolated to no smearing, with no zero-point, thermal or entropy terms and no spin–orbit coupling. They hold for this slab and coverage, and the slab's size wasn't varied for this case."], "doubts": ["Some of these results are doubtful; see the notes after them."], "reacting_bonds": {"site_and_mechanism": "the group's H moves to a surface C atom that is bonded to its site", "bonds_to_form": ["H144–C6"], "bonds_to_break": ["B143–H144"]}, "outcome": "One saddle was found on the path.", "values": [{"quantity": "barrier, with further reactions", "definition": "The energy of the saddle less that of the surface before the step. It isn't that of the equation as written, since other bonds have changed too (in the surface before the step, C11–B143 parted).", "eV": {"r²SCAN+rVV10": 1.24, "CCSD(T) on a cluster": 1.39, "HSE06-D3(BJ)": 1.2, "rev-vdW-DF2": 1.17, "RPBE": 1.19, "ωB97M-V on a cluster": 1.36}, "agreement": "The slab's 3 methods with dispersion span 0.07 eV, or 6% of r²SCAN+rVV10's value.", "zero_point_term_to_add_eV": {"r²SCAN+rVV10": -0.07}}, {"quantity": "reverse barrier, with further reactions", "definition": "The energy of the saddle less that of the path's end. It isn't that of the equation as written, since other bonds have changed too (in the path's end, C6–B143 parted).", "eV": {"r²SCAN+rVV10": 1.03, "CCSD(T) on a cluster": 1.27, "HSE06-D3(BJ)": 1.05, "rev-vdW-DF2": 0.98, "RPBE": 0.93, "ωB97M-V on a cluster": 1.17}, "agreement": "The slab's 3 methods with dispersion span 0.07 eV, or 7% of r²SCAN+rVV10's value.", "zero_point_term_to_add_eV": {"r²SCAN+rVV10": -0.12}}, {"quantity": "reaction energy, with further reactions", "definition": "The energy of the path's end less that of the surface before the step. It's negative where the step releases energy. The product is the minimum in which this path ends, and may not be the lowest. It isn't that of the equation as written, since other bonds have changed too (in the path's end, C6–B143 parted; in the surface before the step, C11–B143 parted).", "eV": {"r²SCAN+rVV10": 0.21, "CCSD(T) on a cluster": 0.12, "HSE06-D3(BJ)": 0.14, "rev-vdW-DF2": 0.2, "RPBE": 0.26, "ωB97M-V on a cluster": 0.19}, "agreement": "The slab's 3 methods with dispersion agree on the sign, and span 0.07 eV, or 33% of r²SCAN+rVV10's value. RPBE, without dispersion, has the same sign as r²SCAN+rVV10.", "zero_point_term_to_add_eV": {"r²SCAN+rVV10": 0.06}}], "notes": ["No rate is given, since the barrier or the vibrations that were calculated don't support one.", "HSE06-D3(BJ)'s exact exchange is on VASP's coarser grid (PRECFOCK = Fast). "], "states": {"about": "All of these are r²SCAN+rVV10's, unless a key names another method. An atom's number is its place in the cell, and a bonded neighbour is any atom within about 1.3 times the sum of the covalent radii, which at a saddle can be a mere contact. Energies count from the surface before the step, with any arriving gas far away. An imaginary wavenumber is from DFT's curvature along a direction that the optimiser's model gave, so its size is roughly a lower limit. Stiff vibrations are the harmonic ones above 1300 cm⁻¹, of the atoms around the reacting bonds alone. An atom's moment is that within its Voronoi cell. A slab's gap and edges are those of the whole thin slab at its k-points, surface states and underside included, so they aren't the material's own. Those points omit Γ, so they can overstate even the slab's gap, and serve only to compare states. The dipole is the whole cell's, and is positive where its positive end is on top. Bader's charges are from VASP's smooth valence density, in basins that critic2 found, and in tests lay up to 0.23 e from those of our DFT code (about 6% of Si's, and 10% of H's). ", "in_order": [{"state": "the surface before the step", "is": "a minimum", "energy_eV": 0.0, "lengths_Å": {"H144–C6": 2.42, "B143–H144": 1.2}, "stiff_vibrations_per_cm": [1340, 2538, 2596, 3033], "bonded_neighbours_Å": {"C6": "C11 1.50, C10 1.54, C30 1.60, B143 1.58", "B143": "H145 1.20, H144 1.20, C6 1.58", "H144": "B143 1.20"}, "bader_charges_e": {"C6": -0.65, "B143": 1.88, "H144": -0.64}, "moments_muB": {"cell": 1.0, "C11": 0.68}, "gap_eV": {"r²SCAN+rVV10": 1.81, "HSE06-D3(BJ)": 2.51}, "band_edges_from_the_vacuum_eV": {"r²SCAN+rVV10": {"highest_filled": -3.8, "lowest_empty": -1.98}, "HSE06-D3(BJ)": {"highest_filled": -4.21, "lowest_empty": -1.7}}, "dipole_e_Å": -0.25}, {"state": "the path's start", "is": "a minimum", "energy_eV": 0.0, "lengths_Å": {"H144–C6": 3.5, "B143–H144": 1.2}, "other_bonds_since_the_reactants": "C11–B143 formed, and C6–B143 parted"}, {"state": "the saddle", "is": "a saddle", "energy_eV": 1.24, "lengths_Å": {"H144–C6": 1.51, "B143–H144": 1.32}, "angles_deg": {"B143–H144–C6": 81}, "imaginary_wavenumber_per_cm": 1166, "stiff_vibrations_per_cm": [1357, 2059, 2568, 3121], "bonded_neighbours_Å": {"C6": "C11 1.50, C10 1.51, C30 1.52, B143 1.85", "B143": "H145 1.19, H144 1.32, C11 1.57, C6 1.85", "H144": "B143 1.32"}, "bader_charges_e": {"C6": -0.14, "B143": 1.48, "H144": -0.33}, "moments_muB": {"cell": 1.0, "B143": 0.44, "C6": 0.24}, "gap_eV": {"r²SCAN+rVV10": 1.96, "HSE06-D3(BJ)": 2.49}, "dipole_e_Å": -0.3, "other_bonds_since_the_reactants": "C11–B143 formed"}, {"state": "the path's end", "is": "a minimum", "energy_eV": 0.21, "lengths_Å": {"H144–C6": 1.09, "B143–H144": 2.61}, "stiff_vibrations_per_cm": [1302, 1346, 1364, 2559, 3023, 3047], "bonded_neighbours_Å": {"C6": "H144 1.09, C10 1.52, C30 1.53, C11 1.54", "B143": "H145 1.20, C11 1.56", "H144": "C6 1.09"}, "bader_charges_e": {"C6": 0.04, "B143": 1.27, "H144": -0.04}, "moments_muB": {"cell": 1.0, "B143": 0.61}, "gap_eV": {"r²SCAN+rVV10": 2.05, "HSE06-D3(BJ)": 2.76}, "dipole_e_Å": -0.24, "other_bonds_since_the_reactants": "C11–B143 formed, and C6–B143 parted"}]}, "structures": {"about": "Positions in Å of the reacting groups and the atoms that hold them, with the vacuum along +z. The slab is periodic in its plane, so two bonded atoms may be printed a cell apart. The minima and saddles are r²SCAN+rVV10's.", "the path's start": "C6 3.77 2.72 10.53; C10 2.51 3.52 10.62; C11 5.02 3.52 10.70; C30 3.77 1.77 9.38; B143 4.99 4.07 12.19; H144 6.00 4.13 12.83; H145 3.98 4.19 12.81", "the saddle": "C6 3.77 2.74 10.57; C10 2.50 3.55 10.59; C11 5.05 3.54 10.63; C30 3.77 1.75 9.41; B143 4.54 3.41 12.11; H144 4.04 2.20 11.95; H145 3.92 4.08 12.88", "the path's end": "C6 3.76 2.68 10.62; C10 2.51 3.54 10.61; C11 5.03 3.56 10.67; C30 3.77 1.78 9.39; B143 5.08 4.25 12.07; H144 3.74 2.08 11.53; H145 4.25 4.29 12.93"}, "notes_on_the_results": {"doubts": ["As relaxed, the surface differs from the surface as it was built and described: it has gained 1 C–B bond and has lost 1 C–B bond.", "As the surface before the step was relaxed, C11–B143 parted, so it may differ from its description.", "By the path's start, C6–B143 parted too. The equation doesn't show that, and the energies include it."]}, "run_times": ["relaxations with the learned potential PET-MAD and D3(BJ) (145 atoms): 126 s on 8 vCPUs (AMD EPYC).", "search for the step's paths with the learned potential PET-MAD and D3(BJ) (145 atoms): 2,742 s on 16 vCPUs (AMD EPYC).", "single points of a molecule or a capped cluster in HSE06-D3(BJ), ωB97M-V, r²SCAN+rVV10, in a triple-zeta basis, in PySCF, 3 runs (21 atoms): 267 to 275 s each on 8 vCPUs (AMD EPYC).", "CCSD(T) of a molecule or a capped cluster in a triple-zeta basis, with MP2 in a quadruple-zeta one, in PySCF, 3 runs (21 atoms): 1,260 to 1,524 s each on 16 vCPUs (AMD EPYC)."]}